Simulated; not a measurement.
{"formula": "Zr(PO4)F", "space_group": "C2/c", "property": "point defect", "of": {"defect": "Cl on O's site", "site": ["O", "8f", 0.1553, 0.0084, 0.408]}, "method": {"name": "HSE06 supercell at one k-point, with the atoms held where r²SCAN left them after a search in PBEsol, and corrected for its size", "program": "VASP 6.6.1, with our DFT code for the band gap and the permittivities, and pydefect 0.10.1 for the correction"}, "notes": ["Charges from +1 to −1 were calculated, in a supercell of 70 atoms whose images lie 10.7 Å apart. There, at one mean-value k-point, away from Γ, VASP relaxed twelve defect structures with PBEsol, and then, with r²SCAN, the best at each charge that the defect held. A relaxation stops, often at its first step in the second functional, once it is predicted to gain under 4 meV more in the first or 8 meV in the second, and that gain is counted. One that runs out of steps may have up to 50 meV left. The size correction (after Kumagai and Oba) uses a static permittivity of 7.9 to 10.6 by axis. Of two sites it is on the one that is lowest at a charge of +1, by 0.15 eV in PBEsol. Its other charges were started only there, and on another site its levels may differ.", "Only the nearest neighbours are listed, so longer bonds may be left out.", "The remaining notes are on the crystal's structure and ground state.", "The gap in r²SCAN is typically 20 to 30% too narrow, by our tests."], "caution": "Some of these results are doubtful; see the notes after them.", "structure": {"cell": {"a": 7.717, "b": 7.373, "c": 7.715, "beta": 117.81}, "sites": [["Zr", "4c", 0.25, 0.25, 0], ["P", "4e", 0, 0.1303, 0.25], ["O", "8f", 0.0978, 0.2494, 0.1585], ["O", "8f", 0.1553, 0.0084, 0.408], ["F", "4e", 0, 0.6632, 0.25]], "relaxed_in": "r²SCAN", "starting_structure": "a guess, made by putting other elements into another crystal's structure, and relaxing or resizing it with learned potentials"}, "values": {"host_band_gap_eV": 6.13, "stable_charges": [1, -1], "transition_levels": [{"charges": "+1/-1", "above_valence_band_eV": 4.65, "below_conduction_band_eV": 1.48}]}, "ground_state": {"method": "r²SCAN", "program": "our DFT code", "energy_above_hull_meV_per_atom": 7, "magnetic_order": "none"}, "notes_on_the_results": {"notes": ["VASP then ran HSE06 on three of the defect's structures and on the perfect cell, with the atoms held. Those are the states that were stable in r²SCAN or might become so, and the hybrid hasn't tested any other charge. The valence-band top is the perfect cell's highest level, moved by r²SCAN's step from its k-point to the true top, and the gap of 6.1 eV is HSE06's by our DFT code.", "As the Fermi level rises through the gap, the defect's charge goes from +1 to −1. (+1/−1) lies 4.65 eV above the valence-band top and 1.48 eV below the conduction-band bottom. It takes more than one electron at once (negative U), and there the charge 0 lies 0.40 eV higher.", "Counting from the valence-band top, the study from r²SCAN's energies, in the same gap, has (+1/−1) at 4.57 eV.", "At a charge of +1, it has 1 P at 2.08 Å and 1 Zr at 2.71 Å, where O had 1 P at 1.54 Å and 1 Zr at 2.05 Å, and lies 0.6 Å off the site. At a charge of −1, it has 1 Zr at 2.36 Å and 1 F at 2.82 Å, where O had 1 P at 1.54 Å, 1 Zr at 2.05 Å and 1 F at 3.01 Å (of which 1 P is now 3.22 Å away), and lies 0.7 Å off the site, and one P atom has moved 1.4 Å away from the defect's site.", "HSE06 often makes so wide a gap too narrow, by a few tenths of an eV or, in the widest, by over 2 eV, so levels may lie further from one edge or both than is given, and one just inside the true gap may be missed."], "on_the_method": {"known_error": "Twenty donors' levels were 0.13 eV from measured ones on average, but the eight deeper than 0.1 eV were 0.3 off and the worst 1.2."}}, "run_times": {"this_property": ["Our DFT code, r²SCAN single point (14 atoms, 45 k-points): 8 s on 4 vCPUs (Intel Xeon).", "Our DFT code, HSE06 single point with band energies (14 atoms, 45 k-points, bands at 5 k-points): 53 s on 16 vCPUs (Intel Xeon).", "Our DFT code, r²SCAN single point with band energies (14 atoms, 96 k-points, bands at 4 k-points): 11 s on 4 vCPUs (Intel Xeon).", "Our DFT code, r²SCAN DFPT Γ-point phonons, permittivity and Born charges with their ground state (14 atoms, 45 k-points, further k-points of its own for the field's response): 35 s on 16 vCPUs (Intel Xeon).", "pydefect, finite-size charge corrections, 13 runs: 2 to 3 s each on 4 vCPUs, summing to 29 s.", "Its runs, timed or not, include those on the perfect crystal, and the semilocal search for the defect's structures."]}}